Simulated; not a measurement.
{"formula": "AgRhSnS4", "space_group": "Imma", "property": "band gap", "method": {"name": "HSE06, without phonons or spin–orbit coupling, but for the values that name the coupling", "program": "dft"}, "notes": ["HSE06's band edges were sought on its k-mesh, at points where the ground state's bands lie at or near their edges, and where its own levels pointed to a narrower gap. So a place that symmetry doesn't fix is usually taken from those bands, and is only rough.", "The change that spin–orbit coupling makes to the gap is from HSE06 made self-consistent with it.", "Coordinates of k are in the reciprocal axes of the conventional cell."], "values": {"band_gap_eV": 1.65, "gap_type": "indirect", "valence_top_at": "near k = (0, 0, 0.23)", "conduction_bottom_at": "zone-boundary point k = (0, 0, 1)", "least_direct_gap_eV": 1.92, "least_direct_gap_at": "Γ", "band_gap_with_spin_orbit_eV": 1.66, "least_direct_gap_with_spin_orbit_eV": 1.92}, "structure": {"cell": {"a": 7.308, "b": 7.472, "c": 10.41}, "sites": [["Ag", "4e", 0, 0.25, 0.6405], ["Rh", "4c", 0.25, 0.25, 0.25], ["Sn", "4a", 0, 0, 0], ["S", "8h", 0, 0.041, 0.2434], ["S", "8i", 0.242, 0.25, 0.0204]], "relaxed_in": "r²SCAN", "starting_structure": "a guess, made by putting other elements into another crystal's structure, and relaxing or resizing it with learned potentials"}, "ground_state": {"method": "r²SCAN", "program": "dft", "energy_above_hull_meV_per_atom": 0, "band_gap_eV": 0.88, "band_gap_with_spin_orbit_eV": 0.89, "magnetic_order": "none"}, "notes_on_the_results": {"on_the_method": {"known_error": "In our tests on 13 compounds of Ru, Rh or Os without moments, to which it gave under 2.3 eV, HSE06's gap was always wider than the measured one, by 0.35 eV on average."}}, "run_times": {"this_property": ["HSE06 single point with band energies, 2 runs (14 atoms, bands at 1 k-point): 18 s (16 k-points) and 38 s (4×4×4 k-mesh) on 16 vCPUs (AMD EPYC).", "HSE06+SOC single point with band energies (14 atoms, 16 k-points, bands at 1 k-point): 1.7 min on 16 vCPUs (AMD EPYC).", "Together these used 42 vCPU-minutes."]}}